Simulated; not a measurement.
{"formula": "Li3Sb2(PO4)3", "space_group": "P2_1/c", "property": "point defect", "of": {"defect": "O vacancy", "site": ["O", "4e", 0.4747, 0.2466, 0.793]}, "method": {"name": "r²SCAN supercell at one k-point, searched from several starting structures in PBEsol, corrected for its size, and set against HSE06's band edges", "program": "VASP 6.6.1, with our DFT code for the band edges and the permittivity, and pydefect 0.10.1 for the correction", "known_error": "Seven anion vacancies' levels were 0.6 eV from measured ones on average; formation energies were 0.5 eV off for Schottky and Frenkel pairs, nearly all in halides, and a like calculation of neutral oxygen vacancies was 0.8 eV off."}, "notes": ["The band edges are HSE06's, by our DFT code, 5.2 eV apart. Aligned by the mean electrostatic potential, HSE06's valence-band top lies 0.59 eV below r²SCAN's, and its conduction-band bottom 0.33 eV above r²SCAN's, whose gap is 4.27 eV with the supercell's settings. These values leave out spin–orbit coupling, which narrows the ground state's gap by 0.04 eV. Unless it is said below, a deep level stays put while those edges move, so its depth changes by that edge's shift.", "The remaining notes are on the crystal's structure and ground state.", "The gap in r²SCAN is typically 20 to 30% too narrow, by our tests."], "caution": "Some of these results are doubtful; see the notes after them.", "structure": {"cell": {"a": 8.693, "b": 9.338, "c": 15.597, "beta": 125.47}, "sites": [["Li", "4e", 0.1309, 0.2784, 0.3044], ["Li", "4e", 0.2881, 0.1238, 0.1835], ["Li", "4e", 0.3256, 0.7143, 0.225], ["Sb", "4e", 0.1794, 0.5773, 0.427], ["Sb", "4e", 0.3507, 0.499, 0.079], ["P", "4e", 0.0595, 0.2285, 0.9813], ["P", "4e", 0.2155, 0.5217, 0.8301], ["P", "4e", 0.4597, 0.0948, 0.8237], ["O", "4e", 0.0223, 0.137, 0.05], ["O", "4e", 0.092, 0.1272, 0.9137], ["O", "4e", 0.1117, 0.0847, 0.2361], ["O", "4e", 0.0922, 0.6408, 0.8222], ["O", "4e", 0.0917, 0.6682, 0.0917], ["O", "4e", 0.252, 0.2009, 0.5676], ["O", "4e", 0.3362, 0.0876, 0.863], ["O", "4e", 0.31, 0.4267, 0.9292], ["O", "4e", 0.3372, 0.5347, 0.5913], ["O", "4e", 0.384, 0.5906, 0.8298], ["O", "4e", 0.3885, 0.509, 0.2297], ["O", "4e", 0.4747, 0.2466, 0.793]], "relaxed_in": "r²SCAN", "starting_structure": "a calculated one from the Materials Project"}, "values": {"stable_charges": null, "transition_levels": null, "formation_energy_with_fermi_level_at_valence_band_top_eV": null, "formation_energy_with_fermi_level_in_mid_gap_eV": null}, "ground_state": {"method": "r²SCAN", "program": "our DFT code", "energy_above_hull_meV_per_atom": 50, "magnetic_order": "none"}, "notes_on_the_results": {"notes": ["Charges from +2 to −2 were calculated, in a supercell of 80 atoms whose images lie 8.7 Å apart. There, at one mean-value k-point, away from Γ, VASP relaxed 13 defect structures with PBEsol, and then, with r²SCAN, the best at each charge that the defect held. A relaxation stops, often at its first step in the second functional, once it is predicted to gain under 4 meV more in the first or 8 meV in the second, and that gain is counted. One that runs out of steps may have up to 50 meV left. The size correction (after Kumagai and Oba) uses a static permittivity of 8.4 to 19.5 by axis. Of two sites it is on the one that is lowest at a charge of +2, by 0.30 eV in PBEsol. Its other charges were started only there, and on another site its levels may differ. Of the twelve sites that O has, only three were calculated.", "The defect's levels aren't settled, since at a charge of −2 the whole cell rearranged. Started from the same rearrangement, the perfect supercell gains nothing that matters in PBEsol, so the rearrangement is the defect's own, and reaches too far for this cell.", "The study goes on without counting those runs of the defect, so none of the numbers below is settled. That leaves no calculated state at a charge of −2, though one there may be stable. It may lie far lower, so any formation energy below may be far too high, and any charge beyond those that were calculated is a guess. The perfect crystal itself may gain by the distortion that one of the defect's states sets off. As the Fermi level rises through the gap, the defect's charge goes from +2 to 0, then −1. (+2/0) lies 3.01 eV above the valence-band top and 2.18 eV below the conduction-band bottom. It takes more than one electron at once (negative U), and there the charge +1 lies 0.41 eV higher. (0/−1) lies 3.86 eV above the valence-band top and 1.32 eV below the conduction-band bottom.", "At a charge of +2, one O atom nearby moves 2.0 Å, into the empty site (so that the vacancy is then on that atom's site), and then has 1 P at 1.49 Å and 1 Li at 1.97 Å, while 2 other O atoms move 1.5 to 1.7 Å towards the site. At a charge of 0, one O atom nearby moves 1.9 Å, to lie between two empty sites, and then has 1 P at 1.55 Å and 1 Li at 1.90 Å. At a charge of −1, with one unpaired electron and 75% of the atoms' spin on one Sb, one O atom nearby moves 1.8 Å, to lie between two empty sites, and then has 1 P at 1.55 Å and 2 Li at 1.88 to 2.03 Å.", "Formation energy, not settled: 1.25 eV with the Fermi level in mid-gap (−3.93 eV at the valence-band top and 0.76 eV at the conduction-band bottom), under the conditions of growth that favour the defect most, with a chemical potential, counted from the element at 0 K, of −2.66 eV for O, in equilibrium with elemental Sb, solid Li₃PO₄ from the Materials Project, solid SbPO₄ from the Materials Project and solid Li₄P₂O₇ from the Materials Project. Under the conditions that favour it least, it costs 1.24 eV more. Where the energy is below zero, the defect would form until it had moved the Fermi level. These energies put the crystal 50 meV per atom above its competing phases of other formulas, so it is taken as level with them, which narrows the chemical potentials' range or fixes them.", "At a charge of 0 the defect can capture a hole from the valence-band top, which frees 2.60 eV. Its luminescence isn't settled, since its levels aren't, so these numbers are only for information. The atoms then rearrange, by 18.8 amu^½ Å in mass-weighted distance, and give 1.94 eV to phonons, so the emission peaks at 0.66 eV. Of that relaxation, 0.38 eV is the correction for the cell's size, mostly for the ions' polarisation beyond it. The motion and its forces are only those within the cell. An atom moves by 1.5 Å or more, so that distance is too long if a like site lies nearer. By the forces that set off that motion, the phonons' mean energy is 49 meV, and so the Huang–Rhys factor is 39. That makes the band 0.73 eV wide at half its height in the cold, and 0.85 eV at 300 K. The two states' parabolas cross 0.06 eV up, which is the classical barrier to capture without light. Any error in HSE06's gap passes into these energies. This capture is at the level (+1/0), 2.60 eV above the valence-band top and 2.58 eV below the conduction-band bottom. That isn't among the levels above, since the state at a charge of +1 misses being stable by 0.41 eV where it comes nearest. In that state, with one unpaired electron and 67% of the atoms' spin on one Sb, one O atom nearby moves 2.1 Å, into the empty site (so that the vacancy is then on that atom's site), and then has 1 P at 1.49 Å and 1 Li at 1.93 Å, while 2 other O atoms move 1.3 to 1.7 Å towards the site.", "At a charge of −2 at least one starting structure didn't settle, or rearranged the whole cell, and is left out. It didn't settle on every site, so a lower one may have been missed.", "These further numbers aren't settled. A state at a charge of −2 isn't counted, since the whole cell rearranged. If it is counted, then by r²SCAN's own states, at +2, +1, 0, −1 and −2, (0/−2) lies 1.72 eV below the conduction-band bottom.", "At a charge of +2 the vacancy has moved from the site that is named to a neighbouring one, which may be of another kind. Only the nearest neighbours are listed, so longer bonds may be left out.", "The remaining notes are on the crystal's structure and ground state.", "The crystal's relaxation moved far from the starting structure.", "Another structure of this formula, one from the Materials Project in space group P2_1/c too but with its atoms arranged differently, lies 5 meV per atom below the crystal."]}, "run_times": {"this_property": ["Our DFT code, r²SCAN single point (80 atoms, 12 k-points): 15 s on 16 vCPUs (Intel Xeon).", "Our DFT code, HSE06 single point with band energies (80 atoms, 6 k-points, bands at 3 k-points): 6.7 min on 32 vCPUs (Intel Xeon).", "Our DFT code, r²SCAN single point with band energies (80 atoms, 24 k-points, bands at 4 k-points): 23 s on 16 vCPUs (Intel Xeon).", "Our DFT code, r²SCAN DFPT Γ-point phonons, permittivity and Born charges with their ground state (80 atoms, 12 k-points, further k-points of its own for the field's response): 16 min on 16 vCPUs (Intel Xeon).", "pydefect, finite-size charge corrections, 16 runs: 2 to 3 s each on 4 vCPUs (AMD EPYC), summing to 38 s.", "Its runs, timed or not, include those on the perfect crystal, and any on an element, but not those behind its hull of competing phases."]}}